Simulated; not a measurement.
{"formula": "SmH3", "space_group": "P-3c1", "property": "phonon spectrum", "method": {"name": "harmonic phonons by finite displacements in r²SCAN", "program": "Our DFT code for the forces and phonopy 4.13 for the interpolation, with our own scripts for the force constants and sums", "known_error": "In our tests of r²SCAN, 11 of 136 crystals with a measured structure had an imaginary mode, and in 7 crystals whose lowest mode was at 20i to 73i cm⁻¹, VASP's lay within 9 cm⁻¹ of it."}, "notes": ["The force constants are from frozen waves at 4 distinct wavevectors, on a superlattice that is at least 13 Å across. The softest waves were calculated again with more k-points.", "The zone's boundary is listed only where a wave doubles the cell.", "The dispersion's lines are in the reciprocal axes of the conventional cell, and run from Γ up to the wave that doubles the primitive cell. A point with * is interpolated, which is least sure for the lowest branches, and can make a real mode imaginary. Without the LO–TO splitting, its longitudinal modes may be too low at ζ = 0, and any interpolated point is less sure.", "A negative frequency is an imaginary one.", "Our tests of these vibrations against measurement had no crystal with a partly filled 4f shell in the core.", "The remaining notes are on the crystal's structure and ground state.", "Sm is calculated as trivalent, with its 4f electrons held in the core, so their moment and levels are left out. Its PAW file is pslibrary's, regenerated with an added f projector that was set by agreement with VASP.", "Sm's empty 4f level may really lie below the conduction band, and narrow the gap."], "caution": "Some of these results are doubtful; see the notes after them.", "structure": {"cell": {"a": 6.533, "c": 6.801}, "sites": [["Sm", "6f", 0.3371, 0, 0.25], ["H", "2a", 0, 0, 0.25], ["H", "4d", "1/3", "2/3", 0.1855], ["H", "12g", 0.0302, 0.3513, 0.9081]], "relaxed_in": "r²SCAN", "starting_structure": "a calculated one from the Materials Project"}, "values": {"has_imaginary_modes": true, "most_imaginary_frequency_cm-1": -173, "most_imaginary_at": "Γ", "highest_frequency_cm-1": 1368, "optical_frequencies_at_gamma_cm-1": [-173, -86, 76, 76, 99, 119, 119, 121, 121, 143, 144, 144, 145, 150, 150, 188, 267, 291, 545, 548, 578, 596, 596, 600, 658, 658, 677, 677, 680, 727, 727, 740, 759, 841, 857, 857, 861, 861, 892, 892, 951, 951, 960, 985, 985, 988, 988, 995, 1023, 1023, 1058, 1190, 1190, 1190, 1190, 1237, 1239, 1239, 1248, 1248, 1252, 1263, 1263, 1273, 1273, 1328, 1328, 1333, 1333], "frequencies_at_zone_boundary_cm-1": {"A": [-124, -124, 53, 53, 53, 53, 106, 106, 106, 106, 106, 106, 140, 140, 157, 157, 157, 157, 204, 204, 486, 486, 622, 622, 625, 625, 625, 625, 670, 670, 704, 704, 707, 707, 707, 707, 880, 880, 880, 880, 924, 924, 924, 924, 966, 966, 985, 985, 1099, 1099, 1099, 1099, 1123, 1123, 1123, 1123, 1151, 1151, 1221, 1221, 1241, 1241, 1241, 1241, 1268, 1268, 1268, 1268, 1328, 1328, 1328, 1328], "M": [68, 73, 80, 89, 90, 99, 102, 102, 105, 131, 133, 136, 136, 138, 139, 140, 165, 176, 291, 370, 465, 507, 558, 559, 589, 611, 639, 684, 689, 689, 719, 721, 723, 741, 754, 793, 828, 861, 861, 901, 902, 933, 940, 941, 956, 974, 976, 979, 992, 1004, 1007, 1049, 1054, 1063, 1179, 1192, 1201, 1211, 1222, 1224, 1230, 1238, 1248, 1252, 1255, 1258, 1312, 1322, 1336, 1340, 1346, 1363], "L": [86, 86, 93, 93, 100, 100, 104, 104, 106, 106, 114, 114, 144, 144, 144, 144, 176, 176, 356, 356, 503, 503, 532, 532, 638, 638, 654, 654, 663, 663, 728, 728, 754, 754, 765, 765, 905, 905, 913, 913, 928, 928, 936, 936, 953, 953, 962, 962, 1107, 1107, 1112, 1112, 1123, 1123, 1136, 1136, 1148, 1148, 1151, 1151, 1231, 1231, 1249, 1249, 1256, 1256, 1314, 1314, 1337, 1337, 1345, 1345]}, "dispersion_cm-1": {"(ζ, 0, 0)": {"ζ = 0": [-173, -86, 0, 0, 0, 76, 76, 99, 119, 119, 121, 121, 143, 144, 144, 145, 150, 150, 188, 267, 291, 545, 548, 578, 596, 596, 600, 658, 658, 677, 677, 680, 727, 727, 740, 759, 841, 857, 857, 861, 861, 892, 892, 951, 951, 960, 985, 985, 988, 988, 995, 1023, 1023, 1058, 1190, 1190, 1190, 1190, 1237, 1239, 1239, 1248, 1248, 1253, 1263, 1263, 1273, 1273, 1328, 1328, 1333, 1333], "ζ = 1/4*": [29, 37, 48, 77, 87, 89, 101, 102, 105, 109, 120, 131, 133, 137, 149, 151, 158, 164, 218, 327, 352, 548, 554, 563, 597, 609, 619, 663, 680, 693, 698, 712, 727, 743, 748, 752, 832, 861, 861, 878, 894, 905, 921, 954, 954, 969, 970, 978, 990, 993, 995, 1034, 1039, 1058, 1177, 1187, 1203, 1208, 1219, 1232, 1236, 1239, 1244, 1250, 1266, 1267, 1286, 1293, 1329, 1330, 1346, 1361], "ζ = 1/2": [68, 73, 80, 89, 90, 99, 102, 102, 105, 131, 133, 136, 136, 138, 139, 140, 165, 176, 291, 370, 465, 507, 558, 559, 589, 611, 639, 684, 689, 689, 719, 721, 723, 741, 754, 793, 828, 861, 861, 901, 902, 933, 940, 941, 956, 974, 976, 979, 992, 1004, 1007, 1049, 1054, 1063, 1179, 1192, 1201, 1211, 1222, 1224, 1230, 1238, 1248, 1252, 1255, 1258, 1312, 1322, 1336, 1340, 1346, 1363]}, "(ζ, ζ, 0)": {"ζ = 0": [-173, -86, 0, 0, 0, 76, 76, 99, 119, 119, 121, 121, 143, 144, 144, 145, 150, 150, 188, 267, 291, 545, 548, 578, 596, 596, 600, 658, 658, 677, 677, 680, 727, 727, 740, 759, 841, 857, 857, 861, 861, 892, 892, 951, 951, 960, 985, 985, 988, 988, 995, 1023, 1023, 1058, 1190, 1190, 1190, 1190, 1237, 1239, 1239, 1248, 1248, 1253, 1263, 1263, 1273, 1273, 1328, 1328, 1333, 1333], "ζ = 1/3*": [78, 78, 80, 90, 93, 93, 94, 99, 99, 134, 134, 137, 144, 144, 144, 157, 157, 160, 312, 408, 480, 480, 570, 570, 611, 611, 622, 679, 687, 687, 705, 705, 740, 751, 800, 800, 826, 862, 862, 912, 912, 917, 926, 926, 963, 976, 976, 982, 988, 1005, 1005, 1039, 1069, 1069, 1187, 1187, 1195, 1221, 1228, 1228, 1229, 1245, 1246, 1246, 1259, 1259, 1305, 1332, 1335, 1335, 1359, 1359], "ζ = 1/2": [68, 73, 80, 89, 90, 99, 102, 102, 105, 131, 133, 136, 136, 138, 139, 140, 165, 176, 291, 370, 465, 507, 558, 559, 589, 611, 639, 684, 689, 689, 719, 721, 723, 741, 754, 793, 828, 861, 861, 901, 902, 933, 940, 941, 956, 974, 976, 979, 992, 1004, 1007, 1049, 1054, 1063, 1179, 1192, 1201, 1211, 1222, 1224, 1230, 1238, 1248, 1252, 1255, 1258, 1312, 1322, 1336, 1340, 1346, 1363]}, "(0, 0, ζ)": {"ζ = 0": [-173, -86, 0, 0, 0, 76, 76, 99, 119, 119, 121, 121, 143, 144, 144, 145, 150, 150, 188, 267, 291, 545, 548, 578, 596, 596, 600, 658, 658, 677, 677, 680, 727, 727, 740, 759, 841, 857, 857, 861, 861, 892, 892, 951, 951, 960, 985, 985, 988, 988, 995, 1023, 1023, 1058, 1190, 1190, 1190, 1190, 1237, 1239, 1239, 1248, 1248, 1253, 1263, 1263, 1273, 1273, 1328, 1328, 1333, 1333], "ζ = 1/4*": [-160, -93, 28, 28, 64, 70, 70, 111, 111, 112, 112, 117, 137, 144, 151, 151, 155, 155, 191, 229, 398, 519, 591, 594, 606, 606, 625, 644, 644, 673, 690, 690, 715, 721, 721, 758, 867, 867, 884, 884, 893, 893, 924, 943, 943, 967, 980, 996, 1025, 1025, 1037, 1048, 1048, 1085, 1170, 1170, 1173, 1173, 1224, 1239, 1239, 1245, 1245, 1265, 1265, 1270, 1272, 1272, 1328, 1328, 1331, 1331], "ζ = 1/2": [-124, -124, 53, 53, 53, 53, 106, 106, 106, 106, 106, 106, 140, 140, 157, 157, 157, 157, 204, 204, 486, 486, 622, 622, 625, 625, 625, 625, 670, 670, 704, 704, 707, 707, 707, 707, 880, 880, 880, 880, 924, 924, 924, 924, 966, 966, 985, 985, 1099, 1099, 1099, 1099, 1123, 1123, 1123, 1123, 1151, 1151, 1221, 1221, 1241, 1241, 1241, 1241, 1268, 1268, 1268, 1268, 1328, 1328, 1328, 1328]}}, "density_of_states": {"bin_width_cm-1": 100, "percent_of_modes": [9, 16, 1, 2, 1, 4, 8, 8, 5, 13, 6, 7, 12, 7], "percent_imaginary": 0.3}, "mean_frequency_cm-1": null, "zero_point_energy_meV_per_atom": null, "vibrational_entropy_J_per_K_mol_atoms": null, "isochoric_heat_capacity_J_per_K_mol_atoms": null}, "ground_state": {"method": "r²SCAN", "program": "our DFT code", "energy_above_hull_meV_per_atom": 0, "magnetic_order_without_4f_moments": "none"}, "notes_on_the_results": {"notes": ["With so small a gap the electrons are smeared by 0.15 eV, as a metal's are, which can put some of them across it.", "The band gap in r²SCAN is too small for Born charges, so the LO–TO splitting is left out near Γ, and the top of each band of modes may be too low. So may the highest frequency, and any gap between the bands may be too wide or not be real.", "There are imaginary modes at 2 of the 4 wavevectors that were calculated. The lowest calculated mode is 173i cm⁻¹ at Γ. It has 80% of its kinetic energy on H and 20% on Sm. H moves furthest. So the crystal would distort at 0 K, unless zero-point motion prevents it. Heat can make such a structure stable, which harmonic phonons can't show.", "The sums over the modes don't count as values, since they need every mode to be real. With every imaginary mode, which is 0.3% of all, taken as a real one of the same size, the sums over the zone give a mean frequency of 737 cm⁻¹, a zero-point energy of 137.1 meV per atom, and at 298 K an entropy of 12.4 and a heat capacity of 11.1 J/(K·mol of atoms). The lowest gap in the spectrum runs from 176 to 188 cm⁻¹.", "The remaining notes are on the crystal's structure and ground state.", "In r²SCAN, a gap as narrow as this crystal's is often half the real one, or less."]}, "run_times": {"this_property": ["Our DFT code, r²SCAN single point (24 atoms, 6×6×6 k-mesh): 23 s on 4 vCPUs (AMD EPYC).", "Our DFT code, r²SCAN single point, 79 runs: from 11 s (24 atoms, 6×6×6 k-mesh) to 97 s (48 atoms, 256 k-points) on 16 vCPUs (AMD EPYC), summing to 52 min.", "phonopy, phonon spectrum and thermal properties from given force constants (24 atoms): 3 s on 4 vCPUs (Intel Xeon).", "phonopy, phonon density of states from given force constants (24 atoms): 2 s on 4 vCPUs (Intel Xeon).", "phonopy, phonon dispersion from given force constants (24 atoms): 1 s on 4 vCPUs (Intel Xeon).", "Together these used 14 vCPU-hours."]}}